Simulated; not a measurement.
{"material": "amorphous P₁₀Se₉₀", "family": "infrared chalcogenide glasses", "design": {"base": "Se", "second": "P", "second_percent": 10, "third": null, "third_percent": 0, "fourth": null, "fourth_percent": 0}, "nominal_atomic_percent": {"P": 10.0, "Se": 90.0}, "method": "A learned potential (a NEP) cooled 6 melts of about 100 atoms (starting temperature 1200 K) at 0.7 K/ps, under 0.3 GPa, and another, PET-MAD, annealed them. r²SCAN+rVV10 then relaxed each glass's atoms and volume at 0 K. The melts were cooled under a load, which was chosen to bring six trial glasses near their measured densities. So fast a quench leaves more disorder than a real glass has, and the composition may really crystallise or unmix. VASP then calculated the cells in r²SCAN+rVV10 at one k-point, without spin. A cell counts as relaxed if no force is over 0.15 eV/Å. A learned potential proposes how the ions follow a strain or a field, and directions in which it slides are pinned. That can leave one cell's modulus a fifth too high. The moduli are Voigt's averages, an upper bound. Neighbours are counted within 0.4 Å of the sum of their covalent radii but not across four-membered rings, and their means are over the atoms. The mean bond length averages each kind of bond's median. The formation energy is from the elements' crystals and molecules, whose runs had their own cutoff and k-meshes, with no correction. The electrons' responses are plain r²SCAN's. The spectrum is of independent electrons on a finer mesh, with the empty bands raised by HSE06's shift. Tauc's line is fitted where α is 100,000 to 400,000 per cm. The index is at 1550 nm, from that spectrum alone. The index leaves out the defects' absorption, below the Tauc gap or under 0.25 eV in r²SCAN. A nearly gapless cell's index can be a fifth from the others'.", "check_against_measurements": {"summary": "Against measurements on chalcogenide films and glasses, this method's mean error, and its root-mean-square error in a change, were: density 3% low and 4% (32 cases, and 1 with no value); Young's modulus 14% low and 20% (32 cases); index 7% high and 11% (18 cases); dielectric constant κ 4% high and 24% (8 cases, and 2 with no value); Tauc gap 22% low and 29% (27 cases). Over amorphous materials of all sorts, they were 1% high and 2% for 50 bond lengths, and 1% high and 13% for 53 coordination numbers. Between like materials the Tauc gap did no better than predicting no change. There were too few cases to judge dielectric constant κ. No formation energy or thermal conductivity was compared.", "properties": {"density": {"bar": "met", "least_change_taken_as_resolved": "10%"}, "Young's modulus": {"bar": "missed, with an error in a change of 20%, against a bar of 13% and 44% for predicting no change", "least_change_taken_as_resolved": "22%"}, "refractive index": {"bar": "missed, with an error in a change of 11%, against a bar of 3.5% and 22% for predicting no change", "least_change_taken_as_resolved": "13%"}, "mean bond length": {"bar": "missed, with an error in a change of 2.7% among films, against a bar of 2% and 22% for predicting no change", "least_change_taken_as_resolved": "4%"}, "mean coordination number": {"bar": "missed, with an error in a change of 13% (15% among films), against a bar of 10% and 69% for predicting no change", "least_change_taken_as_resolved": "17%"}}, "failed": {"Tauc gap, between like materials": "an error in a change of 29%, against a bar of 9% and 24% for predicting no change"}}, "density_g_per_cm3": {"mean": 4.033, "standard_error": 0.018, "cells": 6}, "youngs_modulus_gpa": null, "refractive_index": {"mean": 2.713, "standard_error": 0.009, "cells": 4}, "static_dielectric_constant": {"mean": 9.531, "standard_error": 0.118, "cells": 2}, "tauc_gap_ev": {"mean": 1.417, "standard_error": 0.026, "cells": 4}, "mean_coordination": {"mean": 2.103, "standard_error": 0.012, "cells": 6}, "mean_bond_length_angstrom": {"mean": 2.336, "standard_error": 0.001, "cells": 6}, "formation_energy_ev_per_atom": {"mean": 0.08, "standard_error": 0.004, "cells": 6}, "reuss_lower_bound_on_youngs_modulus_gpa": null, "neighbours": {"P": {"P": {"number": 0.033, "median_distance_angstrom": 2.201}, "Se": {"number": 3.317, "median_distance_angstrom": 2.288}}, "Se": {"P": {"number": 0.369, "median_distance_angstrom": 2.288}, "Se": {"number": 1.596, "median_distance_angstrom": 2.358}}}, "spectrum": {"note": "Near and below the gap it includes the defect states that so fast a quench leaves. There one cell's transition can dominate, and so coarse a mesh can exaggerate it.", "photon_energy_ev": [0.4, 0.9, 1.4, 1.9, 2.4, 2.9, 3.4, 3.9, 4.4], "epsilon_2": [0.0, 0.961, 0.302, 1.693, 4.648, 6.977, 7.978, 8.139, 7.596]}, "each_cells_hse06_gap_between_levels_at_gamma_ev": null, "hse06_shift_of_the_spectrum_ev": 0.55, "each_cells_refractive_index": [2.714, 2.687, 2.73, 2.722], "notes_on_the_results": {"why_null": "Values of each_cells_hse06_gap_between_levels_at_gamma_ev, youngs_modulus_gpa and reuss_lower_bound_on_youngs_modulus_gpa that aren't known to be sound are left out.", "remarks": ["Cell 1 gave no response to a field. Its electrons didn't converge along every axis, and its response is left out.", "Cell 3 gave no response to a field. Its gap in r²SCAN is under 0.25 eV, which is too narrow for a finite field.", "HSE06's highest filled and lowest empty levels at Γ may be a defect's.", "HSE06's shift is how much further apart it puts the six levels on each side of the gap, on average, than r²SCAN does.", "Tauc's line is fitted to the cells' mean r²SCAN spectrum of independent electrons, raised by HSE06's shift, where α is 100,000 to 400,000 cm⁻¹.", "The cells that have a spectrum have a mean density of 4.053 g/cm³."]}, "run_times": ["melt and quench on a learned NEP in LAMMPS, and an anneal on PET-MAD-S 1.6, 6 runs (100 atoms): 1,408 to 1,487 s each on 4 vCPUs (AMD EPYC).", "r²SCAN+rVV10 relaxation in VASP, 6 runs (100 atoms): 805 to 4,456 s each on 16 vCPUs (AMD EPYC).", "r²SCAN response to a field in VASP, 3 runs (100 atoms): 1,683 to 7,511 s each on 16 vCPUs (AMD EPYC).", "r²SCAN+rVV10 force constants in VASP, 3 runs (100 atoms): 509 to 883 s each on 16 vCPUs (AMD EPYC).", "r²SCAN+rVV10 elastic constants in VASP, 6 runs (100 atoms): 985 to 1,471 s each on 16 vCPUs (AMD EPYC).", "HSE06 levels in VASP, 4 runs (100 atoms): 173 to 304 s each on 16 vCPUs (AMD EPYC).", "r²SCAN optical spectrum in VASP, 4 runs (100 atoms): 659 to 960 s each on 16 vCPUs (AMD EPYC, Intel Xeon).", "r²SCAN response to a field in VASP, with no result: 223 s on 16 vCPUs (AMD EPYC)."]}